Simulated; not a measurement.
{"material": "Ag(001) on SiO₂(100) (rutile structure)", "family": "metal films on oxides and halides", "design": {"metal": "Ag(001)", "substrate": "r-SiO2(100)"}, "interface": "Ag(001) on SiO₂(100) (rutile structure)", "metal_structure": "fcc", "model": "A clean film on a clean face, at 0 K. It is strained to a common cell with at least six of its atoms to a layer, and never to a smaller one or a multiple of that, even where the two lattices match, so it usually meets the face at many different sites. The work of adhesion is the work to part them, or twice the metal's surface energy if that is less. The contact angle follows from it by the Young–Dupré equation.", "method": "r²SCAN+rVV10 with PAW at 450 eV, in the DFT code. The learned potential PET-MAD searched for the face's reconstruction and the film's placing, and DFT relaxed the lowest that it found, with the ceramic's lower half held and the film's outer layers rigid. There is no dipole correction. Each material's crystal and surface energy, and an insulator's band edges, were calculated once beforehand, and aren't among this design's timed runs.", "check_against_measurements": {"summary": "The work of adhesion was compared with published wetting, mostly read at second hand (Harding 1970, Ogino 1973, Li 1992, Gladkikh 2015, and others). Nearly all is of liquid drops, whose works were divided by 0.78, the median ratio of the liquids' measured tensions to the calculated surface energies. On 46 pairs, changes were 0.73 J/m² off, against 0.84 for predicting none, but changes of substrate alone were no better than predicting none, and Fe, Co and Ni on silica came out about 1 J/m² too low. So the least change is supported only for a change of metal. A single contact angle, fitted to all pairs, does better, at 0.60. Pairs that reacted in the laboratory were left out, though some are allowed here, such as Ti on MgO. The angle was not scored, and the height and the barrier are unchecked. Three pairs that were found later, on Y₂O₃ and BaTiO₃, were missed by 0.4 to 0.6 J/m², and leave those figures nearly as they are. Only 16 of the listed crystals were compared, so the rest are unchecked, as are films of Sb, Bi and compounds.", "properties": {"work of adhesion": {"bar": "missed, with an error in a change of 0.73 J/m² where at most 0.45 was allowed, and 73% of signs right where 80% were needed", "least_change_taken_as_resolved": "0.8 J/m²"}}, "failed": {"a work of adhesion's change between two substrates": "an error in a change of 0.68 J/m², against a bar of 0.45 and 0.60 for predicting no change"}}, "work_of_adhesion_J_per_m2": 0.38, "work_to_part_J_per_m2": 0.38, "work_to_part_before_sides_relax_J_per_m2": 0.39, "work_to_part_by_PET_MAD_J_per_m2": 0.36, "given_back_as_sides_relax_J_per_m2": {"film": 0.0, "ceramic": 0.01}, "contact_angle_degrees": 135, "metal_surface_energy_J_per_m2": 1.29, "ceramic_surface_energy_mean_of_both_faces_J_per_m2": 1.63, "first_layer_above_highest_ceramic_atom_angstrom": 2.7, "first_layer_to_nearest_ceramic_atom": {"Ag–O": {"least_angstrom": 2.77, "mean_angstrom": 3.02, "film_atoms": 8, "film_atoms_near_the_least": 6, "near_means_within_angstrom": 0.35}, "Ag–Si": {"least_angstrom": 3.68, "mean_angstrom": 3.86, "film_atoms": 8, "film_atoms_near_the_least": 7, "near_means_within_angstrom": 0.35}}, "in_the_top_angstrom_of_a_cell_of_the_bare_face": "1 O and 1 Si", "area_angstrom2": 66.8, "film_principal_strains": [0.0557, -0.047], "angle_as_laid_between_film_shortest_in_plane_bond_and_face_shortest_repeat_degrees": 21.4, "k_mesh": [4, 3, 1], "electron_barrier_with_HSE06_edges_eV": 2.02, "ceramic_HSE06_gap_on_its_mesh_eV": 7.74, "barrier_range_over_the_middle_atoms_eV": 0.06, "barrier_definition": "The bulk's HSE06 conduction edge, lined up on the electrostatic potential at the slab's middle atoms, less the slab's r²SCAN+rVV10 Fermi level. The range is the span of those atoms' line-ups. That span is between single sites of a thin, relaxed slab, and isn't the mean's error. In 173 test designs the innermost atoms alone moved the mean by at most about 0.25 eV.", "bulk_HSE06_and_r2SCAN_edges_seconds_on_16_CPUs": 4, "crystals": ["SiO₂ is indexed in P42/mnm, with a = 4.175 Å, c = 2.668 Å, as DFT relaxed it. It started from the Crystallography Open Database's entry 9005796, which PET-MAD relaxed first."], "structure_relaxed_by_PET_MAD": {"cell_angstrom": [[-4.175, 5.336, 0.0], [-8.351, -5.336, 0.0], [0.0, 0.0, 27.902]], "elements": ["O", "O", "O", "O", "O", "O", "Si", "Si", "Si", "Si", "Si", "Si", "O", "O", "O", "O", "O", "O", "O", "O", "O", "O", "O", "O", "Si", "Si", "Si", "Si", "Si", "Si", "O", "O", "O", "O", "O", "O", "O", "O", "O", "O", "O", "O", "Si", "Si", "Si", "Si", "Si", "Si", "O", "O", "O", "O", "O", "O", "O", "O", "O", "O", "O", "O", "Si", "Si", "Si", "Si", "Si", "Si", "O", "O", "O", "O", "O", "O", "Ag", "Ag", "Ag", "Ag", "Ag", "Ag", "Ag", "Ag", "Ag", "Ag", "Ag", "Ag", "Ag", "Ag", "Ag", "Ag", "Ag", "Ag", "Ag", "Ag", "Ag", "Ag", "Ag", "Ag", "Ag", "Ag", "Ag", "Ag", "Ag", "Ag", "Ag", "Ag"], "positions_angstrom": [[-7.774, -1.336, 5.5], [-3.599, 4.0, 5.5], [-3.599, 1.332, 5.5], [-7.774, 1.332, 5.5], [-7.774, -4.003, 5.5], [-3.599, -1.336, 5.5], [-8.251, 2.666, 6.406], [-8.251, -2.669, 6.406], [-12.426, -0.002, 6.406], [-4.075, -0.002, 6.406], [-8.251, -0.002, 6.406], [-4.075, 2.666, 6.406], [-5.099, -1.334, 7.15], [-9.274, -1.334, 7.15], [-9.274, -4.002, 7.15], [-5.099, 1.333, 7.15], [-9.274, 1.333, 7.15], [-5.099, 4.001, 7.15], [-7.115, -2.668, 7.694], [-2.939, 2.667, 7.694], [-2.939, -0.001, 7.694], [-7.115, -0.001, 7.694], [-11.29, -0.001, 7.694], [-7.115, 2.667, 7.694], [-6.256, -1.334, 8.477], [-10.431, -1.334, 8.477], [-2.08, 1.334, 8.477], [-6.256, 1.334, 8.477], [-10.431, 1.334, 8.477], [-6.256, 4.002, 8.477], [-5.452, -2.668, 9.29], [-9.628, -2.668, 9.29], [-1.277, 0.0, 9.29], [-5.452, 0.0, 9.29], [-9.628, 0.0, 9.29], [-5.452, 2.668, 9.29], [-7.539, -1.334, 9.806], [-3.361, 4.002, 9.808], [-3.361, 1.336, 9.804], [-7.539, 1.333, 9.805], [-7.538, -4.002, 9.807], [-3.363, -1.334, 9.802], [-8.366, 2.668, 10.564], [-8.366, -2.668, 10.568], [-12.541, -0.001, 10.568], [-4.191, 0.0, 10.564], [-8.367, -0.0, 10.567], [-4.191, 2.668, 10.567], [-5.052, -1.333, 11.378], [-9.229, -1.334, 11.386], [-9.228, -4.003, 11.385], [-5.052, 1.335, 11.378], [-9.228, 1.334, 11.383], [-5.052, 4.002, 11.382], [-7.212, -2.667, 11.946], [-3.039, 2.668, 11.954], [-3.038, -0.0, 11.94], [-7.214, 0.002, 11.948], [-11.388, 0.001, 11.951], [-7.216, 2.669, 11.942], [-6.197, -1.327, 12.636], [-10.374, -1.332, 12.649], [-2.029, 1.331, 12.638], [-6.196, 1.337, 12.64], [-10.374, 1.338, 12.642], [-6.204, 3.997, 12.637], [-5.704, -2.658, 13.588], [-9.878, -2.674, 13.591], [-1.545, -0.006, 13.592], [-5.693, 0.004, 13.58], [-9.881, 0.004, 13.594], [-5.709, 2.666, 13.585], [-4.78, 0.738, 16.188], [-2.116, -0.484, 16.19], [-3.739, 3.413, 16.247], [-8.386, -0.486, 16.232], [-5.818, -1.953, 16.191], [-7.336, 2.171, 16.247], [-9.424, -3.139, 16.177], [-11.042, 0.723, 16.24], [-5.535, 2.794, 18.28], [-2.922, 1.454, 18.236], [-0.329, 0.135, 18.268], [-9.188, 1.463, 18.267], [-6.567, 0.114, 18.264], [-3.968, -1.202, 18.235], [-10.23, -1.214, 18.268], [-7.625, -2.546, 18.252], [-4.75, 0.792, 20.365], [-2.141, -0.542, 20.365], [-3.707, 3.46, 20.365], [-8.404, -0.542, 20.365], [-5.794, -1.876, 20.365], [-7.36, 2.126, 20.365], [-9.448, -3.21, 20.365], [-11.014, 0.792, 20.365], [-5.533, 2.793, 22.402], [-2.924, 1.459, 22.402], [-0.314, 0.125, 22.402], [-9.187, 1.459, 22.402], [-6.577, 0.125, 22.402], [-3.968, -1.209, 22.402], [-10.231, -1.209, 22.402], [-7.621, -2.543, 22.402]]}, "structure_relaxed_by_DFT": {"cell_angstrom": [[-4.175, 5.336, 0.0], [-8.351, -5.336, 0.0], [0.0, 0.0, 27.902]], "elements": ["O", "O", "O", "O", "O", "O", "Si", "Si", "Si", "Si", "Si", "Si", "O", "O", "O", "O", "O", "O", "O", "O", "O", "O", "O", "O", "Si", "Si", "Si", "Si", "Si", "Si", "O", "O", "O", "O", "O", "O", "O", "O", "O", "O", "O", "O", "Si", "Si", "Si", "Si", "Si", "Si", "O", "O", "O", "O", "O", "O", "O", "O", "O", "O", "O", "O", "Si", "Si", "Si", "Si", "Si", "Si", "O", "O", "O", "O", "O", "O", "Ag", "Ag", "Ag", "Ag", "Ag", "Ag", "Ag", "Ag", "Ag", "Ag", "Ag", "Ag", "Ag", "Ag", "Ag", "Ag", "Ag", "Ag", "Ag", "Ag", "Ag", "Ag", "Ag", "Ag", "Ag", "Ag", "Ag", "Ag", "Ag", "Ag", "Ag", "Ag"], "positions_angstrom": [[-7.774, -1.336, 5.5], [-3.599, 4.0, 5.5], [-3.599, 1.332, 5.5], [-7.774, 1.332, 5.5], [-7.774, -4.003, 5.5], [-3.599, -1.336, 5.5], [-8.251, 2.666, 6.406], [-8.251, -2.669, 6.406], [-12.426, -0.002, 6.406], [-4.075, -0.002, 6.406], [-8.251, -0.002, 6.406], [-4.075, 2.666, 6.406], [-5.099, -1.334, 7.15], [-9.274, -1.334, 7.15], [-9.274, -4.002, 7.15], [-5.099, 1.333, 7.15], [-9.274, 1.333, 7.15], [-5.099, 4.001, 7.15], [-7.115, -2.668, 7.694], [-2.939, 2.667, 7.694], [-2.939, -0.001, 7.694], [-7.115, -0.001, 7.694], [-11.29, -0.001, 7.694], [-7.115, 2.667, 7.694], [-6.256, -1.334, 8.477], [-10.431, -1.334, 8.477], [-2.08, 1.334, 8.477], [-6.256, 1.334, 8.477], [-10.431, 1.334, 8.477], [-6.256, 4.002, 8.477], [-5.452, -2.668, 9.29], [-9.628, -2.668, 9.29], [-1.277, 0.0, 9.29], [-5.452, 0.0, 9.29], [-9.628, 0.0, 9.29], [-5.452, 2.668, 9.29], [-7.536, -1.334, 9.778], [-3.359, 4.001, 9.778], [-3.36, 1.335, 9.776], [-7.536, 1.333, 9.776], [-7.536, -4.002, 9.778], [-3.361, -1.334, 9.774], [-8.348, 2.668, 10.58], [-8.348, -2.668, 10.582], [-12.522, -0.0, 10.582], [-4.173, 0.0, 10.578], [-8.349, -0.0, 10.582], [-4.174, 2.668, 10.581], [-5.037, -1.333, 11.354], [-9.213, -1.335, 11.36], [-9.212, -4.002, 11.358], [-5.037, 1.335, 11.355], [-9.212, 1.334, 11.358], [-5.036, 4.003, 11.357], [-7.193, -2.667, 11.92], [-3.021, 2.668, 11.928], [-3.019, 0.0, 11.913], [-7.194, 0.001, 11.92], [-11.368, 0.0, 11.922], [-7.195, 2.669, 11.916], [-6.17, -1.331, 12.649], [-10.348, -1.334, 12.659], [-2.001, 1.331, 12.649], [-6.171, 1.335, 12.652], [-10.346, 1.335, 12.655], [-6.174, 3.998, 12.648], [-5.663, -2.662, 13.549], [-9.841, -2.674, 13.554], [-1.5, -0.003, 13.552], [-5.659, 0.002, 13.546], [-9.837, 0.001, 13.554], [-5.664, 2.668, 13.546], [-4.752, 0.761, 16.238], [-2.141, -0.526, 16.257], [-3.717, 3.431, 16.221], [-8.385, -0.515, 16.246], [-5.81, -1.916, 16.261], [-7.357, 2.141, 16.263], [-9.426, -3.18, 16.241], [-11.048, 0.757, 16.267], [-5.524, 2.793, 18.268], [-2.928, 1.459, 18.25], [-0.324, 0.124, 18.274], [-9.193, 1.45, 18.271], [-6.574, 0.124, 18.268], [-3.971, -1.213, 18.263], [-10.24, -1.215, 18.26], [-7.63, -2.541, 18.27], [-4.755, 0.792, 20.31], [-2.146, -0.542, 20.31], [-3.712, 3.459, 20.31], [-8.409, -0.542, 20.31], [-5.799, -1.876, 20.31], [-7.365, 2.125, 20.31], [-9.453, -3.21, 20.31], [-11.018, 0.792, 20.31], [-5.538, 2.792, 22.348], [-2.929, 1.458, 22.348], [-0.319, 0.124, 22.348], [-9.192, 1.458, 22.348], [-6.582, 0.124, 22.348], [-3.973, -1.209, 22.348], [-10.236, -1.209, 22.348], [-7.626, -2.543, 22.348]]}, "run_times": ["search of a film's placings with PET-MAD (104 atoms): 63 s on 16 vCPUs (AMD EPYC).", "r²SCAN+rVV10 relaxation of a slab, 5 runs (32 to 104 atoms): 35 to 347 s each on 16 vCPUs (AMD EPYC, Intel Xeon).", "r²SCAN+rVV10 levels of a slab (104 atoms): 51 s on 16 vCPUs (AMD EPYC)."]}